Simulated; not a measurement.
{"title": "The resistivity that dilute P adds to NiSi2", "method": "Plane-wave PAW DFT in our DFT code, at 570 eV with a Fermi–Dirac smearing of 0.1 eV. In a small cell of 81 sites, r²SCAN relaxed each defect from one or more shaken starts with no symmetry, and the lowest end was searched for lower electronic and magnetic states in each functional but LAK, which is run without spin, and only where r²SCAN finds no moment. A moment that gains under 0.01 eV is dropped. That form, and up to two within 0.2 eV of it, were then relaxed with their symmetry held in a large cell of 192 sites at the crystal's own lattice, which chose between them. The resistivity is that of a lone defect in the infinite metal, to all orders in the large cell's self-consistent potential (on 3×3×3 k-points), and is averaged over its equivalent sites and orientations. One at.% is one defect for each 100 of the crystal's atoms. Between the sites, a separate search in that small cell began from the host's own relaxed interstitials, with the guest in the place of a neighbouring host atom. Up to five of its lowest new ends were further starts, and were ranked in the large cell too. One is taken if it's lower by about 0.02 eV or more. At the Ni site, a separate search in that small cell began with the guest in holes beside the empty site, or in the place of an unlike neighbour that had moved onto it. A few of its lowest new ends were further starts, and were ranked in the large cell too. One is taken if it's lower by about 0.02 eV or more. At the Ni site, a lower form of another sort, with the guest well off that site or a host atom off its own, is given separately, as a pair. Its gain is from the final runs, while the energies of the next lowest ends are the relaxations', so the two can differ. PBEsol, RPBE and LAK take the same structure, scaled to their own volume of the crystal. It's the cold, dilute limit, with no phonons, clusters or Kondo effect, and with no spin–orbit coupling unless that is named.", "our tests": "In our r²SCAN tests on about ten symmetric defects in six good metals, a denser mesh or a smearing of 0.04 eV changed the resistivity by at most 2%, and a cell of half the size by at most 4% (or 5% for one very weak scatterer). On 28 impurities' places, about twice as many fresh starts of the same kinds found nothing lower by more than about 0.01 eV, but other kinds of start often did. The functionals' spread is no bound on the error. Every guest between the sites also had a separate search, which began with it in a host atom's place. That found a lower form for about one in twelve, all in compounds, and their records give that form or tell of it. About half of all the guests between the sites also had a wider search in VASP, which led to a form lower than ours for about 4% of them, so some of the rest probably have one too. Where H, B, C, N, O, F, P, S, Cl or Ar stands for a host atom, it was also searched from farther off that site. That found a lower form or pair at about one site in five, as their records say. Other guests had that search only in a few roomy hosts. About 600 of the searched sites also had a wider search in VASP, which led to a still lower form or pair at about 4% of them, so some of the rest probably have one too.", "lab check": "This method passed its lab check on elemental metals. The main method differed from the measured residual resistivities of 67 solutes and vacancies, in 12 elemental metals, by 30% on average, where our limit for passing is 35%. The 6 vacancies were off by a factor of 1.6 on average (5 too high), and the 12 solutes in cobalt by a factor of 1.6 on average (11 too low). The worst was a magnetic solute, too low by a factor of 4.9 in r²SCAN, but within a quarter in three other functionals. The main method differed from 6 less certain values, among them Ru's only two, by a factor of 2.3 on average. We found no measurement for Rh, Ir or a compound.", "host": {"formula": "NiSi2", "structure": "fluorite", "space group": "Fm-3m (225)", "a, b and c in r²SCAN, Å": [5.386, 5.386, 5.386], "note": "By our own energies silicon separates from this compound before it reaches its exact composition. Even beside silicon, Ni would occupy more than 2% of the Si sites at 400 °C in r²SCAN and RPBE, though not in PBEsol, so the real crystal may never be dilute in its defects."}, "defects": [{"defect": "P between the sites", "the added resistivity in the dilute limit, in µΩ·cm per at.%, as a mean over directions": {"r²SCAN": 19.8, "PBEsol": 18.3, "RPBE": 18.1, "LAK": 20.8}, "the methods' range, as % of their mean": 14, "that resistivity from the small cell, in r²SCAN": {"relaxed": 19.2}, "the relaxed defect, in r²SCAN": {"nearest atoms' distances from it, Å (and those of their sites in the perfect crystal)": ["1 Ni at 2.12 (1.76)", "2 Si at 2.12 (1.65)", "2 Si at 2.42 (2.27)"], "largest move of a host atom, Å": 0.61, "swelling of the crystal at a fixed number of sites, Å³, from the stress": 23.4, "Bader charge, e": -1.47, "host atoms' median Bader charges, e": {"Ni": -0.99, "Si": 0.5}}, "search": {"starts": 5, "of which ended in this form": 2, "next lowest ends, in r²SCAN": [{"eV higher, in the large cell": 0.09, "nearest atoms": {"Si": 3, "Ni": 1}, "shortest distance, Å": 2.1}, {"eV higher, in the large cell": 0.41, "nearest atoms": {"Si": 8}, "shortest distance, Å": 2.38}]}, "doubts": ["Some of these results are doubtful; see the notes after them."], "notes_on_the_results": {"doubts": ["Its r²SCAN energy of formation is about 0.3 eV lower than in the small cell, and so may not have converged."]}}, {"defect": "P on the Ni site", "the added resistivity in the dilute limit, in µΩ·cm per at.%, as a mean over directions": {"r²SCAN": 27.9, "PBEsol": 26.4, "RPBE": 24.3, "LAK": 28.1}, "the methods' range, as % of their mean": 14, "that resistivity from the small cell, in r²SCAN": {"relaxed": 28.7, "with the host's atoms left on their sites": 33.7}, "the relaxed defect, in r²SCAN": {"nearest atoms' distances from it, Å (and those of their sites in the perfect crystal)": ["8 Si at 2.44 (2.33)"], "largest move of a host atom, Å": 0.11, "swelling of the crystal at a fixed number of sites, Å³, from the stress": 10.4, "Bader charge, e": -1.26, "host atoms' median Bader charges, e": {"Ni": -0.99, "Si": 0.49}}, "search": {"starts": 2, "of which ended in this form": 2}, "notes_on_the_results": {"doubts": ["In r²SCAN it's only metastable, since the same atoms are 0.16 eV lower as a pair: P on one of Si's sites, near Si on the Ni site."]}}, {"defect": "P on the Si site", "the added resistivity in the dilute limit, in µΩ·cm per at.%, as a mean over directions": {"r²SCAN": 4.14, "PBEsol": 4.16, "RPBE": 4.21, "LAK": 4.28}, "the methods' range, as % of their mean": 3, "that resistivity from the small cell, in r²SCAN": {"relaxed": 4.12, "with the host's atoms left on their sites": 4.33}, "the relaxed defect, in r²SCAN": {"nearest atoms' distances from it, Å (and those of their sites in the perfect crystal)": ["4 Ni at 2.34 (2.33)", "6 Si at 2.73 (2.69)"], "largest move of a host atom, Å": 0.04, "swelling of the crystal at a fixed number of sites, Å³, from the stress": 2.0, "Bader charge, e": -0.35, "host atoms' median Bader charges, e": {"Ni": -0.98, "Si": 0.49}}, "search": {"starts": 2, "of which ended in this form": 2}}], "lower pairs": [{"defect": "P on one of Si's sites, near Si on the Ni site", "the added resistivity in the dilute limit, in µΩ·cm per at.%, as a mean over directions": {"r²SCAN": 22.0, "PBEsol": 20.2, "RPBE": 19.5, "LAK": 22.6}, "the methods' range, as % of their mean": 15, "its energy less that of P on the Ni site, which has the same atoms, eV": {"r²SCAN": -0.16, "PBEsol": -0.05, "RPBE": -0.13}, "that resistivity from the small cell, in r²SCAN": {"relaxed": 22.6}, "the relaxed defect, in r²SCAN": {"nearest atoms' distances from it, Å (and those of their sites in the perfect crystal)": ["3 Ni at 2.31 (2.28)", "1 Si at 2.42 (0.18)", "3 Si at 2.64 (2.59)"], "largest move of a host atom, Å": 2.24, "distance from the site's middle, Å": 2.52, "its distance from the nearest site, which is Si's, Å": 0.18, "host atoms that moved over 1 Å": ["Si by 2.24 Å, to 0.09 Å from the nearest site, which is Ni's"], "swelling of the crystal at a fixed number of sites, Å³, from the stress": 11.9, "Bader charge, e": -0.51, "host atoms' median Bader charges, e": {"Ni": -0.98, "Si": 0.49}}, "search": {"starts": 3, "of which ended in this form": 1, "next lowest ends, in r²SCAN": [{"eV higher, in the large cell": 0.14, "nearest atoms": {"Si": 8}, "shortest distance, Å": 2.44}]}}], "where it sits": {"about": "Each place's energy over the lowest one's, in eV, with any host atom that it replaces returned to the crystal. Vibrations are left out, and this doesn't say how much dissolves. Those of the lower pairs that have a displaced host atom are left out of all this, and can be the lowest near a bound. The energies depend on the host's chemical potentials, and are given at the two outer bounds, where one of its own point defects costs nothing. A compound that forms a second phase first can stop an eV or more short of either. A functional is left out if those defects lack it, or if in it they would form by themselves. A place that is lowest at both bounds is lowest at any composition, and otherwise these don't settle it.", "at the bound that is rich in Ni": {"between the sites": {"r²SCAN": 3.62, "PBEsol": 3.28, "RPBE": 3.0}, "on the Ni site": {"r²SCAN": 2.2, "PBEsol": 1.97, "RPBE": 1.89}, "on the Si site": {"r²SCAN": 0.0, "PBEsol": 0.0, "RPBE": 0.0}}, "at the bound that is rich in Si": {"between the sites": {"r²SCAN": 2.92, "PBEsol": 2.73, "RPBE": 2.42}, "on the Ni site": {"r²SCAN": 0.0, "PBEsol": 0.0, "RPBE": 0.0}, "on the Si site": {"r²SCAN": 0.04, "PBEsol": 0.16, "RPBE": 0.08}}, "halfway between those": {"between the sites": {"r²SCAN": 3.25, "PBEsol": 2.93, "RPBE": 2.67}, "on the Ni site": {"r²SCAN": 1.08, "PBEsol": 0.91, "RPBE": 0.91}, "on the Si site": {"r²SCAN": 0.0, "PBEsol": 0.0, "RPBE": 0.0}}}, "series": ["The resistivity of P between the sites in conductors for wiring", "The resistivity of foreign atoms between the sites of NiSi2", "The resistivity of P in place of an atom in conductors for wiring", "The resistivity of foreign atoms on the Ni site of NiSi2", "The resistivity of foreign atoms on the Si site of NiSi2", "The resistivity of P paired with a vacancy or a displaced atom in conductors for wiring"], "structures, in r²SCAN": {"crystal": {"primitive vectors, Å": [[0.0, 2.6932, 2.6932], [2.6932, 0.0, 2.6932], [2.6932, 2.6932, 0.0]], "atoms, Å": ["Ni 0 0 0", "Si 1.3466 1.3466 1.3466", "Si 4.0397 4.0397 4.0397"], "supercell, in primitive vectors": [[4, 0, 0], [0, 4, 0], [0, 0, 4]]}, "P between the sites": {"place in the crystal, Å": [0.452, 1.697, 0.0], "nearest atoms, from there": ["P 0 0 0", "Ni -0.757 -1.983 0", "Si 1.276 -0.037 1.698", "Si 1.276 -0.037 -1.698", "Si -1.915 -0.398 -1.418", "Si -1.915 -0.398 1.418", "Ni 2.475 1.173 0", "Si 0.941 2.408 1.383", "Si 0.941 2.408 -1.383", "Ni -0.453 1.037 -2.817", "Ni -0.453 1.037 2.817", "Si -1.776 2.291 -1.334", "Si -1.776 2.291 1.334", "Ni -3.212 0.976 0", "Si 0.842 -3.039 -1.328", "Si 0.842 -3.039 1.328", "Ni -0.431 3.686 0", "Ni 2.266 -1.729 2.711", "Ni 2.266 -1.729 -2.711", "Si 3.684 -0.33 1.344", "Si 3.684 -0.33 -1.344", "Si -1.927 -3.133 1.441", "Si -1.927 -3.133 -1.441", "Si 0.888 -0.367 4.117", "Si 0.888 -0.367 -4.117", "Si -1.812 -0.365 4.055", "Si -1.812 -0.365 -4.055"]}, "P on the Ni site": {"place in the crystal, Å": [0.0, 0.0, 0.0], "nearest atoms, from there": ["P 0 0 0", "Si 1.408 1.408 1.408", "Si -1.408 -1.408 1.408", "Si -1.408 1.408 -1.408", "Si -1.408 1.408 1.408", "Si 1.408 -1.408 -1.408", "Si 1.408 -1.408 1.408", "Si 1.408 1.408 -1.408", "Si -1.408 -1.408 -1.408", "Ni 2.712 2.712 0", "Ni -2.712 -2.712 0", "Ni 2.712 0 2.712", "Ni 0 -2.712 2.712", "Ni -2.712 0 -2.712", "Ni 0 2.712 -2.712", "Ni 0 2.712 2.712", "Ni -2.712 0 2.712", "Ni -2.712 2.712 0", "Ni 0 -2.712 -2.712", "Ni 2.712 0 -2.712", "Ni 2.712 -2.712 0"]}, "P on the Si site": {"place in the crystal, Å": [1.347, 1.347, 1.347], "nearest atoms, from there": ["P 0 0 0", "Ni -1.353 -1.353 -1.353", "Ni 1.353 1.353 -1.353", "Ni 1.353 -1.353 1.353", "Ni -1.353 1.353 1.353", "Si 0 0 2.729", "Si 0 2.729 0", "Si -2.729 0 0", "Si 2.729 0 0", "Si 0 -2.729 0", "Si 0 0 -2.729", "Si 2.691 2.691 0.003", "Si -2.691 -2.691 0.003", "Si 2.691 0.003 2.691", "Si -0.003 -2.691 2.691", "Si -2.691 0.003 -2.691", "Si -0.003 2.691 -2.691", "Si 0.003 2.691 2.691", "Si -2.691 -0.003 2.691", "Si -2.691 2.691 -0.003", "Si 0.003 -2.691 -2.691", "Si 2.691 -0.003 -2.691", "Si 2.691 -2.691 -0.003"]}, "P on one of Si's sites, near Si on the Ni site": {"place of the site that lost its atom, Å": [0.0, 0.0, 0.0], "nearest atoms, from there": ["Si 0.053 0.053 0.053", "Si -1.379 -1.379 -1.379", "Si -1.404 -1.404 1.398", "Si -1.404 1.398 -1.404", "Si 1.398 -1.404 -1.404", "Si -1.442 1.416 1.416", "Si 1.416 -1.442 1.416", "Si 1.416 1.416 -1.442", "P 1.453 1.453 1.453", "Ni -2.721 -2.721 -0.006", "Ni -2.721 -0.006 -2.721", "Ni -0.006 -2.721 -2.721", "Ni -0.007 -2.731 2.722", "Ni -0.007 2.722 -2.731", "Ni -2.731 -0.007 2.722", "Ni -2.731 2.722 -0.007", "Ni 2.722 -0.007 -2.731", "Ni 2.722 -2.731 -0.007", "Ni 2.727 2.727 0.015", "Ni 2.727 0.015 2.727", "Ni 0.015 2.727 2.727", "Si 1.345 -1.346 4.047", "Si 1.345 4.047 -1.346", "Si -1.346 1.345 4.047", "Si -1.346 4.047 1.345", "Si 4.047 1.345 -1.346", "Si 4.047 -1.346 1.345", "Si 1.355 1.355 4.088", "Si 1.355 4.088 1.355", "Si 4.088 1.355 1.355"]}}, "run_times": ["r²SCAN relaxation of the perfect crystal in our DFT code (3 atoms): 9 s on 8 vCPUs (AMD EPYC).", "r²SCAN relaxations from several starts, without symmetry, in our DFT code, 5 runs (81 to 82 atoms): 285 to 1,476 s each on 16 vCPUs (AMD EPYC, Intel Xeon).", "r²SCAN relaxation in our DFT code, 6 runs (192 to 193 atoms): 90 to 648 s each on 16 vCPUs (AMD EPYC, Intel Xeon, Intel Xeon 6975P-C).", "r²SCAN search for lower electronic states in our DFT code, 4 runs (81 to 82 atoms): 204 to 582 s each on 16 vCPUs (AMD EPYC, Intel Xeon, Intel Xeon 6975P-C).", "PBEsol stresses of the perfect crystal, for its volume, in our DFT code (3 atoms): 7 s on 8 vCPUs (AMD EPYC).", "PBEsol search for lower electronic states in our DFT code, 4 runs (81 to 82 atoms): 125 to 216 s each on 16 vCPUs (AMD EPYC, Intel Xeon).", "RPBE stresses of the perfect crystal, for its volume, in our DFT code (3 atoms): 7 s on 8 vCPUs (AMD EPYC).", "RPBE search for lower electronic states in our DFT code, 4 runs (81 to 82 atoms): 128 to 340 s each on 16 vCPUs (AMD EPYC, Intel Xeon, Intel Xeon 6975P-C).", "r²SCAN residual resistivity in our DFT code, 10 runs (81 to 193 atoms): 39 to 420 s each on 16 vCPUs (AMD EPYC, AMD EPYC 9755, Intel Xeon, Intel Xeon 6975P-C).", "PBEsol residual resistivity in our DFT code, 4 runs (192 to 193 atoms): 96 to 393 s each on 16 vCPUs (AMD EPYC, Intel Xeon).", "RPBE residual resistivity in our DFT code, 4 runs (192 to 193 atoms): 112 to 236 s each on 16 vCPUs (AMD EPYC, AMD EPYC 9R45).", "LAK stresses of the perfect crystal, for its volume, in our DFT code (3 atoms): 10 s on 8 vCPUs (AMD EPYC).", "LAK residual resistivity in our DFT code, 4 runs (192 to 193 atoms): 158 to 464 s each on 16 vCPUs (AMD EPYC, Intel Xeon, Intel Xeon 6975P-C).", "r²SCAN single point on the perfect supercell in our DFT code, 2 runs (81 to 192 atoms): 11 to 22 s each on 16 vCPUs (AMD EPYC).", "PBEsol single point on the perfect supercell in our DFT code (192 atoms): 18 s on 16 vCPUs (AMD EPYC).", "RPBE single point on the perfect supercell in our DFT code (192 atoms): 20 s on 16 vCPUs (AMD EPYC).", "r²SCAN stresses of the perfect crystal, for its volume, in our DFT code (3 atoms): 10 s on 8 vCPUs (AMD EPYC)."]}